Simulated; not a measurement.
{"formula": "AgAsTeO6", "space_group": "P-31c", "property": "point defect", "of": {"defect": "F on O's site"}, "method": {"name": "HSE06 supercell at one k-point, with the atoms held where r²SCAN left them after a search in PBEsol, and corrected for its size", "program": "VASP 6.6.1, with our DFT code for the band gap and the permittivities, and pydefect 0.10.1 for the correction"}, "notes": ["Charges from +1 to −1 were calculated, in a supercell of 72 atoms whose images lie 10.0 Å apart. There, at one mean-value k-point, away from Γ, VASP relaxed eleven defect structures with PBEsol, and then, with r²SCAN, the best at each charge that the defect held. A relaxation stops, often at its first step in the second functional, once it is predicted to gain under 4 meV more in the first or 8 meV in the second, and that gain is counted. One that runs out of steps may have up to 50 meV left. The size correction (after Kumagai and Oba) uses a static permittivity of 6.1 to 10.9 by axis.", "Only the nearest neighbours are listed, so longer bonds may be left out.", "The remaining notes are on the crystal's structure and ground state.", "r²SCAN puts Cu's and Ag's filled d levels too high, so such a compound's gap is typically 0.8 to 1.5 eV too narrow, and can close."], "caution": "Some of these results are doubtful; see the notes after them.", "structure": {"cell": {"a": 5.023, "c": 10.606}, "sites": [["Ag", "2b", 0, 0, 0], ["As", "2c", "1/3", "2/3", 0.25], ["Te", "2d", "2/3", "1/3", 0.25], ["O", "12i", 0.0135, 0.3848, 0.1504]], "relaxed_in": "r²SCAN", "starting_structure": "a calculated one from the Alexandria database"}, "values": {"host_band_gap_eV": 2.11, "stable_charges": null, "transition_levels": [{"charges": "+1/-1", "above_valence_band_eV": null, "below_conduction_band_eV": null}]}, "ground_state": {"method": "r²SCAN", "program": "our DFT code", "energy_above_hull_meV_per_atom": 0, "magnetic_order": "none"}, "notes_on_the_results": {"notes": ["VASP then ran HSE06 on two of the defect's structures and on the perfect cell, with the atoms held. Those are the states that were stable in r²SCAN or might become so, and the hybrid hasn't tested any other charge. The valence-band top is the perfect cell's highest level, moved by r²SCAN's step from its k-point to the true top, and the gap of 2.1 eV is HSE06's by our DFT code. These values leave out spin–orbit coupling, which narrows the ground state's gap by 0.05 eV.", "As the Fermi level rises through the gap, the defect's charge seems to go from +1 to −1. (+1/−1) isn't settled: at a charge of 0, the search for a trapped electron found only one that has at most a quarter of its orbital on any one atom, and whose depth this method can't give. Such a carrier can still be a small polaron that one atom shares with its neighbours. By r²SCAN or r²SCAN+rVV10, with the self-interaction taken out, most that we examined had over two thirds of their orbital on seven atoms. Whatever that state's energy, the charges +1 and −1 cross 1.56 eV above the valence-band top and 0.55 eV below the conduction-band bottom, so the donor level is at least that deep. The charge of −1 may not be stable at all, since the state at a charge of 0 may lie lower.", "Counting from the valence-band top, the study from r²SCAN's energies, in the same gap, has (+1/−1) unsettled at 1.63 eV.", "At a charge of +1, it has 1 Te at 2.02 Å, 1 As at 2.16 Å, 1 O at 2.44 Å and 1 Ag at 2.67 Å, where O had 1 As at 1.85 Å, 1 Te at 1.94 Å, 1 O at 2.44 Å and 1 Ag at 2.48 Å. At a charge of −1, it has 1 As at 1.85 Å and 1 Ag at 2.49 Å, where O had 1 As at 1.85 Å, 1 Te at 1.94 Å and 1 Ag at 2.48 Å (of which 1 Te is now 2.51 Å away), and lies 0.7 Å off the site."], "on_the_method": {"known_error": "Twenty donors' levels were 0.13 eV from measured ones on average, but the eight deeper than 0.1 eV were 0.3 off and the worst 1.2."}}, "run_times": {"this_property": ["Our DFT code, r²SCAN single point (18 atoms, 48 k-points): 11 s on 4 vCPUs (Intel Xeon).", "Our DFT code, HSE06 single point with band energies (18 atoms, 75 k-points, bands at 3 k-points): 97 s on 16 vCPUs (Intel Xeon).", "Our DFT code, r²SCAN single point with band energies (18 atoms, 108 k-points, bands at 4 k-points): 17 s on 4 vCPUs (Intel Xeon).", "Our DFT code, r²SCAN DFPT Γ-point phonons, permittivity and Born charges with their ground state (18 atoms, 108 k-points, further k-points of its own for the field's response): 1.8 min on 16 vCPUs (Intel Xeon).", "pydefect, finite-size charge corrections, 15 runs: 2 to 4 s each on 4 vCPUs (AMD EPYC), summing to 39 s.", "Its runs, timed or not, include those on the perfect crystal, and the semilocal search for the defect's structures."]}}